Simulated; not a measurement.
{"formula": "YbH2P2O7", "space_group": "C2/c", "property": "optical response and colour of a metal", "method": {"name": "r²SCAN", "program": "dft", "known_error": "In our tests on 21 metals, its reflectance near 633 nm missed the measured one by 4 percentage points in the median, but by 19 to 28 in copper, TiN and AuAl₂, and in an earlier test by 38 in VN."}, "notes": ["The spectrum is that of independent particles, without local fields or spin–orbit coupling. The free electrons' damping isn't calculated, but taken as 0.1 eV. The transitions between bands are smeared by 0.1 eV, and their lifetimes, which would smooth peaks and dips, are left out.", "A reflectance is a flat surface's at normal incidence, and the colour is that of its mirror reflection in daylight. They and ε are means over polarisations. The film is free-standing and has that mean ε, and the sunlight is AM1.5G. The sphere is far smaller than the wavelength, and a value for a range is a mean over photon energy.", "Correlation, which makes the electrons of a narrow f band heavier, is left out, so the real plasma energies are probably lower. r²SCAN misplaces the f levels of Yb, so the transitions from or to them are unreliable.", "The remaining notes are on the crystal's structure and ground state.", "r²SCAN binds trivalent Yb too weakly, by about 0.6 eV for each Yb atom beyond its usual error, and divalent YbCl₂ by 0.4, in our tests against measurement."], "caution": "Some of these results are doubtful; see the notes after them.", "values": {"unscreened_plasma_energy_of_free_electrons_eV": null, "polarisation_of_plasmon_and_onset": "none, as they are those of the mean ε", "lowest_plasmon_eV": null, "interband_onset_eV": 2.48, "reflectance_percent": {"450 nm": 8, "550 nm": 10, "633 nm": 8, "650 nm": 8}, "permittivity_at_633_nm": {"ε1": 3.2, "ε2": 0.08}, "interband_ε2": {"0.5 eV": 0.12, "0.75 eV": 0.07, "1 eV": 0.05, "1.25 eV": 0.05, "1.5 eV": 0.05, "2 eV": 0.09, "3 eV": 0.9, "5 eV": 0.16}, "colour_CIELAB": {"L*": 37, "a*": -5, "b*": 5, "C*": 7}, "sunlight_absorbed_by_an_opaque_piece_percent": 93, "daylight_through_a_10_nm_film_percent": 93, "width_of_hyperbolic_range_eV": 0.0, "absorption_of_a_small_sphere_in_water_um2_per_um3": {"400 to 700 nm": 4.5, "700 to 1350 nm": 0.2}, "mean_interband_ε2_from_800_to_2500_nm": 0.06}, "structure": {"cell": {"a": 7.401, "b": 8.142, "c": 9.863, "beta": 100.98}, "sites": [["Yb", "4a", 0, 0, 0], ["H", "8f", 0.2153, 0.2915, 0.1527], ["P", "8f", 0.1634, 0.3874, 0.6908], ["O", "4e", 0, 0.5235, 0.25], ["O", "8f", 0.091, 0.2442, 0.6041], ["O", "8f", 0.1971, 0.1716, 0.1747], ["O", "8f", 0.2437, 0.0231, 0.8736]], "relaxed_in": "r²SCAN", "starting_structure": "a guess, made by putting other elements into another crystal's structure, and relaxing or resizing it with learned potentials"}, "ground_state": {"method": "r²SCAN", "program": "dft", "energy_above_hull_meV_per_atom": 67, "magnetic_order": "none"}, "notes_on_the_results": {"notes": ["In this method it is a semimetal, whose few free carriers depend on how the Fermi level is smeared. Their plasma energy comes out about 0.4 eV, which is too rough to count as a value, and the plasmon gets none either.", "Up to 8 eV, the mean ε₂ of the transitions between bands has a local peak of 1.1 at 2.8 eV. It first reaches 1 at 2.48 eV.", "Between 0.5 and 5 eV, a small sphere of it in water absorbs with its most prominent peak at 2.88 eV, where its cross-section for each volume is 8.6 μm² per μm³ and ε is 2.3 + 1.2i for the polarisation that absorbs most. The sphere's plasmon needs ε₁ near −3.5 and a small ε₂.", "The remaining notes are on the crystal's structure and ground state.", "r²SCAN puts ytterbium's filled 4f states too high, which often closes a gap. In that functional the crystal's electrons nearly fill whole bands, so the real one may well be a semiconductor."]}, "run_times": {"this_property": ["r²SCAN single point with independent-particle optics (24 atoms, 240 k-points, 183 bands, k·p interpolation between the k-points): 1.9 min on 16 vCPUs (Intel Xeon)."]}}